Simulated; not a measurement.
{"formula": "BaSc2P2", "space_group": "I4/mmm", "property": "optical response and colour of a metal", "method": {"name": "r²SCAN+rVV10", "program": "dft", "known_error": "In our tests on 21 metals, its reflectance near 633 nm missed the measured one by 4 percentage points in the median, but by 19 to 28 in copper, TiN and AuAl₂, and in an earlier test by 38 in VN."}, "notes": ["The spectrum is that of independent particles, without local fields or spin–orbit coupling. The free electrons' damping isn't calculated, but taken as 0.1 eV. The transitions between bands are smeared by 0.1 eV, and their lifetimes, which would smooth peaks and dips, are left out.", "A reflectance is a flat surface's at normal incidence, and the colour is that of its mirror reflection in daylight. They and ε are means over polarisations. The film is free-standing and has that mean ε, and the sunlight is AM1.5G. The sphere is far smaller than the wavelength, and a value for a range is a mean over photon energy.", "These are the figures of the magnetic order that is given, and can change much with that order. The plasma energy and colour can be far off if the moments are false.", "The lowest plasmon is taken as the first energy at which ε₁ rises through zero with an ε₂ under 2, or under 5 if that zero is sharp. The strongest peak of energy loss can lie far higher. Over 8 eV ε₁ often grazes zero, so the plasmon can be many eV wide, and another zero could have counted. Its energy hasn't been tested against measurement.", "The remaining notes are on the crystal's structure and ground state.", "r²SCAN+rVV10 can give a metal moments that are too large, or that the real one lacks, and can choose the wrong order."], "values": {"unscreened_plasma_energy_of_free_electrons_eV": 1.58, "least_unscreened_plasma_energy_over_polarisations_eV": 0.96, "polarisation_of_plasmon_and_onset": "across c", "lowest_plasmon_eV": 13.33, "interband_onset_eV": null, "reflectance_percent": {"450 nm": 31, "550 nm": 27, "633 nm": 26, "650 nm": 25}, "permittivity_at_633_nm": {"ε1": 7.0, "ε2": 4.7}, "interband_ε2": {"0.5 eV": 19, "0.75 eV": 23, "1 eV": 13, "1.25 eV": 7.8, "1.5 eV": 2.6, "2 eV": 4.8, "3 eV": 6.1, "5 eV": 10}, "colour_CIELAB": {"L*": 60, "a*": -1, "b*": -5, "C*": 5}, "sunlight_absorbed_by_an_opaque_piece_percent": 67, "daylight_through_a_10_nm_film_percent": 57, "width_of_hyperbolic_range_eV": 0.0, "absorption_of_a_small_sphere_in_water_um2_per_um3": {"400 to 700 nm": 11, "700 to 1350 nm": 9.3}, "mean_interband_ε2_from_800_to_2500_nm": 13}, "structure": {"cell": {"a": 4.321, "c": 13.433}, "sites": [["Ba", "2a", 0, 0, 0], ["Sc", "4d", 0, 0.5, 0.25], ["P", "4e", 0, 0, 0.3626]], "relaxed_in": "r²SCAN+rVV10", "starting_structure": "a calculated one from the Alexandria database"}, "ground_state": {"method": "r²SCAN+rVV10", "program": "dft", "energy_above_hull_meV_per_atom": 91, "magnetic_order": "antiferromagnetic"}, "notes_on_the_results": {"notes": ["The free electrons' plasma energy is 1.58 eV (1.8 across c and 1.0 along c). The plasmon is given for light polarised across c, where the crystal conducts best. That polarisation's ε₁ first rises through zero at 0.41 eV, but with an ε₂ of 11 that is too damped to count as a plasmon. The lowest zero that is sharp, or has little loss, is the plasmon at 13.33 eV. By axis, the lowest plasmons are: none under 8 eV (a zero at 0.41 eV is too damped) across c and 1.45 eV (a zero at 0.12 eV is too damped) along c.", "Up to 8 eV, the mean ε₂ of the transitions between bands has local peaks of 25 at 0.7 eV and 10 at 5.0 eV. For light polarised across c, the ε₂ of the transitions between bands is already over 1 at 0.3 eV, the lowest energy that is looked at, so no onset is given. A clear window, in which it stays under 1 just above the plasmon, is looked for only where the plasmon lies under 5 eV.", "Between 0.5 and 5 eV, a small sphere of it in water absorbs with its most prominent peak at 1.37 eV, where its cross-section for each volume is 28 μm² per μm³ and ε is −3.3 + 2.3i for the polarisation that absorbs most. By 5 eV that cross-section has risen further, to 38. The sphere's plasmon needs ε₁ near −3.5 and a small ε₂.", "From 5.29 eV to 6.21 eV, ε₁ is negative for one polarisation and positive for another, and that is the widest of several such stretches. But to count as hyperbolic it has to be larger in size than ε₂ in both, and no such range is 0.05 eV wide. Within that stretch it comes nearest at 5.93 eV, where ε is −1.8 + 5.2i across c and 2.2 + 6.6i along c."]}, "run_times": {"this_property": ["r²SCAN+rVV10 single point with independent-particle optics (10 atoms, 392 k-points, 144 bands, k·p interpolation between the k-points, spin-polarised): 34 s on 16 vCPUs (AMD EPYC)."]}}